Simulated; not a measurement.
{"formula": "La2TeS2", "space_group": "Immm", "property": "effective masses", "method": {"name": "r²SCAN+rVV10 without spin–orbit coupling or phonons, as the bare bands' conductivity masses, averaged over each edge's carriers at 300 K", "program": "The DFT code and BoltzTraP2 26.3.1", "known_error": "We have no test on bands as narrow as its holes', whose masses depend strongly on the functional, and whose real carriers often hop as small polarons, while in our tests the electrons' masses of 12 semiconductors were 8% off HSE06's."}, "notes": ["A carrier's mass is the harmonic mean over directions.", "The distance to the next band is the least at one k-point, among the states within 0.1 eV of the edge.", "Spin–orbit coupling on its heavy atoms can change the masses markedly.", "Coordinates of k are in the reciprocal axes of the conventional cell.", "The remaining notes are on the crystal's structure and ground state.", "The gap in r²SCAN+rVV10 is typically 20 to 30% too narrow, by our tests."], "structure": {"cell": {"a": 4.492, "b": 5.508, "c": 14.428}, "sites": [["La", "4i", 0, 0, 0.1619], ["Te", "2b", 0, 0.5, 0.5], ["S", "4j", 0.5, 0, 0.286]], "relaxed_in": "r²SCAN+rVV10", "starting_structure": "a calculated one from the Alexandria database"}, "values": {"electron_mass_mₑ": 0.77, "electron_masses_by_direction_mₑ": {"along a": 0.4, "along c": 1.1, "along b": 2.2}, "electron_density_of_states_mass_mₑ": 0.89, "effective_density_of_conduction_states_at_300_K_per_cm3": 2.1e+19, "conduction_bottom_at": "zone-boundary point k = (0, 0, 1)", "distance_to_the_next_conduction_band_eV": 0.43, "hole_mass_mₑ": 3.2, "hole_masses_by_direction_mₑ": {"along b": 1.7, "along a": 3.5, "along c": 17}, "hole_density_of_states_mass_mₑ": 5.0, "effective_density_of_valence_states_at_300_K_per_cm3": 2.8e+20, "valence_top_at": "near k = (0.43, 0, 0.08)", "distance_to_the_next_valence_band_eV": 0.4}, "ground_state": {"method": "r²SCAN+rVV10", "program": "dft", "energy_above_hull_meV_per_atom": 106, "magnetic_order": "none"}, "notes_on_the_results": {"notes": ["The remaining notes are on the crystal's structure and ground state.", "The crystal lies 106 meV per atom above another structure of this formula, one built by analogy with a form of Nd₂TeS₂, in space group P-3m1."]}, "run_times": {"this_property": ["r²SCAN+rVV10 single point with band energies, 2 runs (5 atoms, 48 k-points): 12 s (bands at 65 k-points) and 12 s (bands at 1 k-point) on 4 vCPUs (Intel Xeon).", "r²SCAN+rVV10 single point with band energies, 4 runs (5 atoms, 48 k-points): from 6 s (bands at 320 k-points) to 12 s (bands at 288 k-points) on 16 vCPUs, summing to 39 s.", "BoltzTraP2, band interpolation and Boltzmann transport (5 atoms, 5 bands, 564 irreducible k-points): 5 s on 4 vCPUs (AMD EPYC).", "Together these used 12 vCPU-minutes."]}}